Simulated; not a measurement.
{"formula": "ZrF4", "space_group": "P2_1/c", "property": "refractive index and optical absorption", "method": {"name": "r²SCAN by independent particles, moved to HSE06's gap, without excitons, local fields, phonons or spin–orbit coupling", "program": "dft", "known_error": "In our tests on 54 crystals with direct gaps over 1.2 eV, it missed the refractive index measured below the gap by 3% on average, while Abbe numbers were about a quarter too high, and absorption near the edge was often only half the measured."}, "notes": ["The onsets rest on HSE06's gap, which is too narrow in such halides, and leave out excitons, which lower a real edge and so take back part of that error. In our tests on five, that gap lay from 1.5 eV under the measured edge of absorption to 0.3 above it.", "The remaining notes are on the crystal's structure and ground state.", "The measured crystal that matches it was made under high pressure, and may be only metastable at normal pressure.", "The gap of a halide in r²SCAN is typically 25 to 35% too narrow, by our tests."], "values": {"refractive_index_at_long_wavelengths": 1.61, "electronic_permittivity": 2.58, "refractive_index_at_589_nm": 1.62, "refractive_index_at_589_nm_by_polarisation": {"along b": 1.61, "at 15° from a": 1.62, "at 31° from c": 1.63}, "birefringence_at_long_wavelengths": 0.019, "birefringence_at_589_nm": 0.02, "abbe_number": 74, "onset_of_direct_absorption_at_1_per_μm_eV": 8.13, "onset_above_band_gap_eV": 0.28, "onset_of_direct_absorption_at_10_per_μm_eV": 8.55, "direct_absorption_at_589_nm_per_μm": 0, "efficiency_of_an_ideal_solar_cell_0.5_μm_thick_by_direct_absorption_percent": 0.0}, "measured": ["Measured on ZrF4 (phase not stated): refractive index 1.59 (monoclinic).", "Measured on ZrF4 (monoclinic, C2/c): refractive index 1.59 (at 589 nm).", "Measured on ZrF4 (monoclinic, C2/c): refractive index 1.59 (at 589 nm, single value)."], "structure": {"cell": {"a": 5.589, "b": 5.602, "c": 7.981, "beta": 105.93}, "sites": [["Zr", "4e", 0.2117, 0.1667, 0.1698], ["F", "4e", 0.0052, 0.0398, 0.7086], ["F", "4e", 0.1413, 0.6579, 0.5214], ["F", "4e", 0.3132, 0.2407, 0.4522], ["F", "4e", 0.4826, 0.0422, 0.7348]], "relaxed_in": "r²SCAN", "starting_structure": "a measured one from the Crystallography Open Database"}, "ground_state": {"method": "r²SCAN", "program": "dft", "energy_above_hull_meV_per_atom": 0, "magnetic_order": "none"}, "notes_on_the_results": {"notes": ["Every transition is moved up by 1.55 eV, which makes the least direct gap 7.88 eV, as in HSE06. The band gap in HSE06 is 7.85 eV, and without phonons nothing is absorbed between the two.", "The transition across r²SCAN's least direct gap, at Γ, is weak: its Kane energy 2|p|²/m is 0.05 eV, as a mean over polarisations. That is summed over the 3 transitions within about 0.03 eV of the lowest. The first transition at that point whose mean Kane energy is 1 eV or more lies 1.19 eV higher.", "Some polarisation reaches 1 per μm at 8.07 eV, and at 8.17 eV all of them do, a spread of 0.10 eV.", "Up to 15 eV, the mean ε₂, smoothed, has peaks of 3.5 at 10.6 eV and 4.0 at 11.6 eV."]}, "run_times": {"this_property": ["HSE06 single point with band energies (20 atoms, 24 k-points, bands at 3 k-points): 70 s on 16 vCPUs (AMD EPYC).", "r²SCAN single point with independent-particle optics, 2 runs (20 atoms, 72 k-points): 18 s (1 k-point for the optics, 59 empty bands) and 5.8 min (79 empty bands) on 4 vCPUs (AMD EPYC).", "Together these used 43 vCPU-minutes."]}}